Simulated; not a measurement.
{"property": "XPS core-level shifts at a defect", "host": "silicon", "formula": "Si", "space_group": "Fd-3m", "defect": "As on a site of Si next to Sn on a site of Si", "symbol": "As_Si–Sn_Si(+1)", "charge": 1, "series": ["Core-level shifts of As in silicon", "Core-level shifts of Sn in silicon", "Core-level shifts of the host's atoms around a guest on a site of Si next to Sn on a site of Si in silicon"], "method": "Every value is calculated by DFT, and not measured, in the plane-wave PAW program VASP 6.6.1. The cell has 216 sites, on a lattice from r²SCAN in our DFT code, with one mean-value k-point, a cutoff of 320 eV and the PAW files As_GW, Si_GW and Sn_d. The start is the lowest state of this charge in an earlier search of many sites, shapes and spins, in r²SCAN and HSE06. Its relaxation is in the meta-GGA r²SCAN, as a closed shell. That state's bonds, charges and core levels are used to choose at most three atoms, within 5.5 Å of the defect. On that structure, r²SCAN, the screened hybrid HSE06 and the GGA PBEsol give each one's binding energy as the difference of two total energies (ΔSCF), without and with a whole core hole. Its electron leaves the cell, the valence electrons relax, and the atoms and the other core electrons are held. The hole has no spin, and there is no spin–orbit coupling. Such an energy holds a constant of the PAW file, so only its shift is given, from a reference in the same supercell. Our own code aligns each cell with the perfect one by its far atoms' core levels, and takes out the potential of a charged defect's images, as Kumagai and Oba's point charges (Phys. Rev. B 89, 195205) in the crystal's calculated static permittivity. The warm-ups start from neutral atoms' density, which in a charged cell draws a harmless warning from VASP's mixer (BRMIX).", "definitions": "A positive shift is to a higher binding energy. It's that between two peaks of one sample, with one Fermi level, in the limit of few defects. A defect that moves the Fermi level also moves all the peaks together, which isn't counted. A charged defect's own potential is counted, with no screening by free carriers or by a nearby defect of the other sign. The initial-state part is from the Kohn–Sham core level in the ground state, and the screening part is the rest, which is negative where the electrons screen the hole better than at the reference. The final state is the one that an SCF with a closed shell reached, and there are no satellites, widths or intensities. Few atoms lie beside a dilute defect, so a shift doesn't show that its peak could be seen. A small v is a vacancy.", "lab_check": "This method missed its lab check, whose mark was a mean miss of 25%. On 36 shifts of a host's atom with one or two known bonds changed, r²SCAN's mean miss was 0.63 eV, or 56% of the measured shifts' mean size (59% in HSE06 and 52% in PBEsol). Of the 34 that were measured at 0.3 eV or more, it gave 33 the right sign and 1 almost no shift, but it gave the smaller shift of Si–H in silicon the wrong sign. All are lines of O, C, Si, Ge or As, so no metal's line was checked, and none was measured at a lone defect in a bulk crystal. They are of the same bond at a surface, at an interface or in a film, where its strain, screening and charge differ. Our shift was too large in 13 of the 14 where our defect was charged (mostly O–H), and too small in 15 of the 22 where it was neutral. On 6 shifts between two forms of a guest, mostly in heavily doped or implanted samples, r²SCAN's mean miss was 2.55 eV (89%), with every sign right. Most of that miss is from two shifts in SiO₂ between forms of opposite charge, which it made about 2.5 times too large.", "known_error": "In our tests in r²SCAN, a cell about twice as large moved 35 shifts at 16 charged defects by a mean 0.02 eV (1.5% of their mean size) and at most 0.08, and 12 shifts at 6 neutral ones by a mean 0.04 eV (6%) and at most 0.15, at a deep defect in silicon. A cutoff of 600 eV with harder PAW files for the light elements moved 20 shifts by a mean 0.01 eV (0.7%). Like atoms' core levels in the perfect cells differ by up to 0.04 eV, and mostly by under 0.01, so a shift of under 0.1 eV means little. Searching 61 defects again, with three times the random moves, found a lower state at 7 of their 183 stable charges (4%).", "notes": ["With one k-point, atoms that should be alike beside a deep defect in silicon can differ in their places and shifts, and the most shifted of them is the one given. ", "This PAW file for As freezes the shallow 3d shell that holds the hole, which can put its shifts off, above all beside O or F. ", "In our tests on a few gas molecules, the frozen core of this PAW file for Si made Si 2p shifts about 10% larger than all-electron ΔSCF's in PySCF with bonds to F or Cl, and about 20% with bonds to O."], "lines": [{"line": "As 3d", "atom": "As1", "which": "the defect's own As", "neighbours_in_r²SCAN": "3 Si at 2.40 Å and 1 Sn at 2.61 Å", "against": "the line of As_Si(+1) in the same crystal", "shift_eV": {"r²SCAN": -0.19, "HSE06": -0.19, "PBEsol": -0.17}, "agreement_between_methods": "The three methods agree on the sign. They span 0.02 eV, or 11% of their mean size.", "parts_in_r²SCAN_eV": {"initial_state": -0.17, "screening": -0.02}, "alignment_and_images_included_in_r²SCAN_eV": 0.03, "reference_sites_in_r²SCAN": [{"neighbours": "4 Si at 2.42 Å"}]}, {"line": "Sn 3d", "atom": "Sn2", "which": "the defect's own Sn", "neighbours_in_r²SCAN": "3 Si at 2.53 Å and 1 As at 2.61 Å", "against": "the line of Sn_Si(0) in the same crystal", "shift_eV": {"r²SCAN": 0.69, "HSE06": 0.71, "PBEsol": 0.63}, "agreement_between_methods": "The three methods agree on the sign. They span 0.08 eV, or 12% of their mean size.", "parts_in_r²SCAN_eV": {"initial_state": 0.67, "screening": 0.02}, "alignment_and_images_included_in_r²SCAN_eV": 0.21, "reference_sites_in_r²SCAN": [{"neighbours": "4 Si at 2.53 Å"}]}, {"line": "Si 2p", "atom": "Si5", "which": "the Si whose bonds the defect changes most, or one of several such, which is on or near a site of its own, 2.4 Å from the nearest part of the defect", "neighbours_in_r²SCAN": "3 Si at 2.35 to 2.36 Å and 1 As at 2.40 Å", "against": "the line of Si in the perfect crystal", "shift_eV": {"r²SCAN": 0.78, "HSE06": 0.8, "PBEsol": 0.71}, "agreement_between_methods": "The three methods agree on the sign. They span 0.09 eV, or 12% of their mean size.", "parts_in_r²SCAN_eV": {"initial_state": 0.8, "screening": -0.02}, "alignment_and_images_included_in_r²SCAN_eV": 0.24, "reference_sites_in_r²SCAN": [{"neighbours": "4 Si at 2.36 Å"}]}], "structure_in_r²SCAN": {"shape": "One As lies on a 4-fold site of Si, with 3 Si at 2.40 Å and 1 Sn at 2.61 Å. One Sn lies on a 4-fold site of Si, with 3 Si at 2.53 Å and 1 As at 2.61 Å. Those two atoms are 2.61 Å apart.", "largest_force_eV_per_Å": 0.02, "triplet_above_the_closed_shell_at_this_structure_and_k_point_eV": 1.05, "nearest_and_most_shifted_atoms": {"columns": "atom, x, y and z (Å from the defect's middle), and initial-state shift (eV; As 3d, Si 2p and Sn 3d) from its own site in the perfect crystal, or for one of the defect's own atoms from its reference", "rows": ["As1 -0.756 0.752 0.756 -0.17", "Sn2 0.756 -0.752 -0.756 +0.67", "Si3 0.725 2.092 2.091 +0.80", "Si4 -2.094 -0.727 2.094 +0.79", "Si5 -2.091 2.092 -0.724 +0.80", "Si6 2.167 -2.168 0.793 +0.23", "Si7 -0.793 -2.168 -2.167 +0.23", "Si8 2.171 0.797 -2.171 +0.24", "Si9 -3.419 0.683 3.420 +0.28", "Si10 -3.418 3.419 0.684 +0.28", "Si11 -0.683 3.418 3.418 +0.28", "Si12 3.451 -0.694 -3.450 +0.23", "Si13 0.694 -3.451 -3.450 +0.23", "Si14 3.451 -3.451 -0.693 +0.23", "Si15 -3.401 -2.061 0.651 +0.34", "Si16 -0.651 -2.062 3.402 +0.34", "Si17 2.061 0.651 3.400 +0.34", "Si18 2.061 3.401 0.650 +0.34", "Si19 -0.649 3.401 -2.061 +0.34"]}, "references": {"As_Si(+1)": "One As lies on a 4-fold site of Si, with 4 Si at 2.42 Å.", "Sn_Si(0)": "One Sn lies on a 4-fold site of Si, with 4 Si at 2.53 Å."}, "primitive_cell_Å": ["0.0000 2.7221 -2.7221", "-2.7221 -2.7221 0.0000", "0.0000 2.7221 2.7221"], "supercell_matrix": [[-3, -6, -3], [-3, 0, 3], [-3, 0, -3]], "nearest_image_Å": 16.3}, "run_times": ["r²SCAN relaxation in VASP, with core levels and a triplet's single point, 2 runs (216 atoms): 833 to 943 s each on 16 vCPUs (AMD EPYC).", "r²SCAN relaxation of the perfect cell in VASP, with core levels and Bader charges (216 atoms): 466 s on 16 vCPUs (AMD EPYC).", "r²SCAN relaxation in VASP, with core levels, a triplet's single point and Bader charges (216 atoms): 805 s on 16 vCPUs (AMD EPYC).", "r²SCAN single point in VASP, and its Bader charges in critic2 (216 atoms): 447 s on 16 vCPUs (Intel Xeon).", "r²SCAN single points without a core hole and with each, in VASP, from a semilocal warm-up, 4 runs (216 atoms): 488 to 850 s each on 16 vCPUs (AMD EPYC, Intel Xeon).", "HSE06 single point without a core hole, in VASP, from a semilocal warm-up, 4 runs (216 atoms): 844 to 1,424 s each on 16 vCPUs (AMD EPYC, Intel Xeon).", "HSE06 single point with a core hole, in VASP, from a semilocal warm-up, 6 runs (216 atoms): 822 to 1,685 s each on 16 vCPUs (AMD EPYC).", "PBEsol single points without a core hole and with each, in VASP, from a semilocal warm-up, 4 runs (216 atoms): 297 to 590 s each on 16 vCPUs (AMD EPYC, Intel Xeon).", "PBEsol single point without a core hole, in VASP, from a semilocal warm-up (216 atoms): 156 s on 16 vCPUs (AMD EPYC)."]}